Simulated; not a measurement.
{"formula": "Ga2O3", "crystal": "α-Ga2O3", "space_group": "R-3c", "property": "how much a point defect lowers the lattice thermal conductivity", "of": {"defect": "Fe on Ga's site", "site": "12c (0, 0, 0.1448)", "charge": 2, "unpaired_electrons": 3, "guest's_distance_from_that_site_in_r²SCAN_Å": 0.13, "masses_amu": {"Fe": 55.8, "Ga": 69.7}, "1e20_per_cm3_as_percent_of_the_atoms": 0.097}, "series": ["Defects on Ga's site in α-Ga2O3, at a charge of +2, as scatterers of heat", "Fe on Ga's site in α-Ga2O3, at each charge, as a scatterer of heat", "Fe on Ga's site in different crystals, at a charge of +2, as a scatterer of heat"], "method": {"programs": "VASP 6.6.1 for the forces, phono3py 4.13 for three-phonon scattering and the Boltzmann equation, FourPhonon 1.3 for four-phonon scattering, and our own scripts for the sum over the three lowest branches, isotope scattering (by Tamura's formula), relaxations, force constants and T-matrix", "steps": ["The defect's spin and starting structure were taken from a separate search of ours in VASP, among several structures. By that search's energies in r²SCAN, set against HSE06's band edges, this is its stable charge for Fermi levels from 0 to 1.49 eV above the valence-band top, in a gap of 4.64 eV.", "It was relaxed in r²SCAN in supercells of 80 and 160 sites, and from r²SCAN's structure in HSE06 and in PBEsol in 80, each at that method's own lattice constants, in a uniform background charge, with its spin held. Its distances and stretching constants are given for the large supercell in r²SCAN, and for the small one in the other two. ", "In each of those, force constants were calculated for the guest and its first neighbours, and for any far-moved or spin-bearing atoms and their neighbours, by moves of ±0.02 Å, with symmetry used for equivalent atoms. In r²SCAN's small supercell that was done for the nearest 11 atoms, out to about the second neighbours, and every method takes the outer ones' part from there. HSE06 and PBEsol take the change from the small supercell to the large one from r²SCAN. Further out, to about 8 Å, the change in the force constants comes from the defect's strain and the pure crystal's third-order constants.", "Each phonon's rate of scattering is the T-matrix's, which holds to all orders for one defect in an endless crystal (after Mingo and others, 2010). It's averaged over the defect's orientations, multiplied by the concentration, and added to the phonon's other rates. A rate that is given for a frequency is a weighted mean over the phonons within about 12% of it, each scaled to it as the fourth power (or within about 20% and as the square, for the pure crystal's). So near a sharp resonance it can be far from the rate at that very frequency. Mass and bonds interfere, so their separate parts don't add up to the whole. A resonance here is a frequency at which one scattering channel's phase shift rises through an odd multiple of π/2, where that channel scatters as strongly as it can. It may be sharp or very broad, and is counted only if the shift goes on by at least 0.1π before it falls back. The shifts are found with the crystal's spectrum smoothed over about 0.2% of its highest frequency, so a resonance that needs a sharper feature of that spectrum, such as a flat band's edge, isn't counted. In 200 tests on coarser grids of frequencies and wavevectors, 96% gave the same result within 3%. In the others the lowest resonance moved by up to 60%, or was found on only one grid.", "The pure crystal was relaxed in each method, at 0 K and with no thermal expansion. HSE06's was relaxed in r²SCAN with the hybrid's change in the forces and stress added, as found in a supercell of 80 atoms.", "Its harmonic force constants come from moving each atom by ±0.02 Å, in r²SCAN in a supercell of 160 atoms. HSE06's and PBEsol's are those, plus the method's own difference from r²SCAN in 80 atoms. Each supercell has one k-point, away from Γ, and a cutoff of 420 eV. The dipoles' long-range part has VASP's Born charges in PBEsol, and the electronic permittivity in r²SCAN from our DFT code. It's multiplied by 1.05 in HSE06 and 0.90 in PBEsol, as fitted to their distant force constants.", "Its third- and fourth-order constants were fitted to the forces in small, randomly shaken supercells, in r²SCAN and in PBEsol. HSE06 has no fit of its own. It takes r²SCAN's, with the third order multiplied by 0.96, the ratio of the two methods' cubic forces in one shaken supercell.", "The conductivity is the lattice's alone, with three-phonon, four-phonon and natural isotope scattering, and is a mean over directions unless one is named. Relaxation times were summed over a mesh of 2,535 wavevectors, except in the three lowest branches, which our own script summed over 6,000 distinct ones that crowd towards Γ. There the three- and four-phonon rates are interpolated, with the three-phonon ones near Γ calculated on meshes two and four times as fine. For longer waves than were calculated, both are taken to fall as the square of the frequency. What the full solution of the Boltzmann equation adds to the relaxation times' result was taken from a mesh of 441 wavevectors, and the tunnelling between branches was added."], "known_error": "This method missed our pass mark against measurements at 300 K. For 11 impurities that give few free carriers, r²SCAN's added thermal resistivity is typically off by a factor of 1.6, either way, where the mark was 1.5. The worst three are off by 2.5 to 3, and the conductivity itself typically by 22%. Of 21 pairs of their samples that differ clearly, 15 are in the right order. A twelfth impurity gave no result. No oxide is in that check. It's much worse for dopants that give free carriers. For five in Si, 3C-SiC and GaN, the measured added resistivity is typically four times r²SCAN's, and can be far more, probably because the carriers' own scattering is left out. So these values aren't those of a crystal with that many free carriers. The change in the force constants is cut off beyond the nearest atoms, in every method alike. Against r²SCAN's own forces for a frozen sound wave, on ten dopants, that put the bonds' part of the scattering off by about 10% in the middle of the acoustic band, and by a typical factor of 1.5 (2.7 at worst) at the lowest frequencies tested, either way. Against published calculations of 12 defects, r²SCAN's added resistivity is within 40% for nine. For three shallow dopants it's about two to four times smaller than theirs, which we haven't explained."}, "results": {"r²SCAN": {"mean_conductivity_at_300_K_without_free_carriers_W_per_m_K": {"pure": 16.2, "1e17 per cm³": 16.2, "1e18 per cm³": 16.2, "1e19 per cm³": 16.0, "1e20 per cm³": 14.7, "1e21 per cm³": 9.78}, "defects_per_cm3_that_lower_it_by": {"a tenth": 1.1e+20, "half": "over 1e21"}, "with_1e20_defects_per_cm3": {"fall_at_300_K_percent": 9.3, "added_thermal_resistivity_at_300_K_m_K_per_kW": 6.4, "conductivity_at_300_K_with_part_of_the_scattering_W_per_m_K": {"the change of mass alone": 16.1, "the change of the bonds alone": 14.7}, "other_conductivities_W_per_m_K": {"across c, at 300 K": {"pure": 16.4, "with_defects": 14.9}, "along c, at 300 K": {"pure": 15.7, "with_defects": 14.2}, "at 200 K": {"pure": 28.0, "with_defects": 23.7}, "at 400 K": {"pure": 11.6, "with_defects": 10.8}, "at 600 K": {"pure": 7.45, "with_defects": 7.16}, "with boundaries that limit free paths to 20 nm, at 300 K": {"pure": 5.98, "with_defects": 5.47}, "with boundaries that limit free paths to 100 nm, at 300 K": {"pure": 9.24, "with_defects": 8.26}, "with boundaries that limit free paths to 1000 nm, at 300 K": {"pure": 13.1, "with_defects": 11.7}}, "below_which_half_of_the_heat_is_carried_by_relaxation_times_at_300_K": {"frequency_THz": {"pure": 2.6}, "free_path_nm": {"pure": 65}}, "mean_scattering_rates_of_phonons_at_300_K_per_ns": {"1.5 THz": {"by_the_defects": 1.5, "by_their_mass_alone": 0.0096, "by_their_bonds_alone": 1.5, "in_the_pure_crystal": 40}, "2 THz": {"by_the_defects": 5.9, "by_their_mass_alone": 0.033, "by_their_bonds_alone": 5.9, "in_the_pure_crystal": 70}, "3 THz": {"by_the_defects": 67, "by_their_mass_alone": 0.22, "by_their_bonds_alone": 71, "in_the_pure_crystal": 180}, "4 THz": {"by_the_defects": 74, "by_their_mass_alone": 1.4, "by_their_bonds_alone": 74, "in_the_pure_crystal": 370}, "6 THz": {"by_the_defects": 81, "by_their_mass_alone": 4.2, "by_their_bonds_alone": 78, "in_the_pure_crystal": 420}, "8 THz": {"by_the_defects": 110, "by_their_mass_alone": 6.2, "by_their_bonds_alone": 110, "in_the_pure_crystal": 850}}}, "lowest_resonance": {"frequency_THz": 3.4}, "the_guest's_neighbours": [{"to": "3 O", "distance_Å": 1.81, "stretching_constant_eV_per_Å2": 10.1}, {"to": "3 O", "distance_Å": 1.95, "stretching_constant_eV_per_Å2": 4.1}], "Ga's_neighbours_in_the_pure_crystal": [{"to": "3 O", "distance_Å": 1.93, "stretching_constant_eV_per_Å2": 6.8}, {"to": "3 O", "distance_Å": 2.07, "stretching_constant_eV_per_Å2": 1.5}], "principal_stiffnesses_against_moving_that_atom_alone_eV_per_Å2": {"Fe": [29.0, 32.1, 32.1], "Ga in the pure crystal": [15.2, 19.5, 19.5]}}, "HSE06": {"mean_conductivity_at_300_K_without_free_carriers_W_per_m_K": {"pure": 14.6, "1e17 per cm³": 14.6, "1e18 per cm³": 14.5, "1e19 per cm³": 14.4, "1e20 per cm³": 13.2, "1e21 per cm³": 8.81}, "defects_per_cm3_that_lower_it_by": {"a tenth": 1.1e+20, "half": "over 1e21"}, "with_1e20_defects_per_cm3": {"fall_at_300_K_percent": 9.2, "added_thermal_resistivity_at_300_K_m_K_per_kW": 7.0, "conductivity_at_300_K_with_part_of_the_scattering_W_per_m_K": {"the change of mass alone": 14.5, "the change of the bonds alone": 13.2}, "other_conductivities_W_per_m_K": {"across c, at 300 K": {"pure": 14.7, "with_defects": 13.3}, "along c, at 300 K": {"pure": 14.4, "with_defects": 13.0}, "at 200 K": {"pure": 24.8, "with_defects": 21.0}, "at 400 K": {"pure": 10.4, "with_defects": 9.78}, "at 600 K": {"pure": 6.83, "with_defects": 6.57}, "with boundaries that limit free paths to 20 nm, at 300 K": {"pure": 5.68, "with_defects": 5.22}, "with boundaries that limit free paths to 100 nm, at 300 K": {"pure": 8.57, "with_defects": 7.7}, "with boundaries that limit free paths to 1000 nm, at 300 K": {"pure": 11.9, "with_defects": 10.7}}, "below_which_half_of_the_heat_is_carried_by_relaxation_times_at_300_K": {"frequency_THz": {"pure": 2.6}, "free_path_nm": {"pure": 58}}, "mean_scattering_rates_of_phonons_at_300_K_per_ns": {"1.5 THz": {"by_the_defects": 1.9, "by_their_mass_alone": 0.01, "by_their_bonds_alone": 1.9, "in_the_pure_crystal": 47}, "2 THz": {"by_the_defects": 7.7, "by_their_mass_alone": 0.035, "by_their_bonds_alone": 7.8, "in_the_pure_crystal": 82}, "3 THz": {"by_the_defects": 83, "by_their_mass_alone": 0.24, "by_their_bonds_alone": 87, "in_the_pure_crystal": 220}, "4 THz": {"by_the_defects": 74, "by_their_mass_alone": 1.5, "by_their_bonds_alone": 74, "in_the_pure_crystal": 420}, "6 THz": {"by_the_defects": 86, "by_their_mass_alone": 4.2, "by_their_bonds_alone": 82, "in_the_pure_crystal": 470}, "8 THz": {"by_the_defects": 120, "by_their_mass_alone": 6.0, "by_their_bonds_alone": 110, "in_the_pure_crystal": 980}}}, "lowest_resonance": {"frequency_THz": 3.3}, "the_guest's_neighbours": [{"to": "3 O", "distance_Å": 1.81, "stretching_constant_eV_per_Å2": 9.3}, {"to": "3 O", "distance_Å": 1.94, "stretching_constant_eV_per_Å2": 4.4}], "Ga's_neighbours_in_the_pure_crystal": [{"to": "3 O", "distance_Å": 1.92, "stretching_constant_eV_per_Å2": 6.3}, {"to": "3 O", "distance_Å": 2.08, "stretching_constant_eV_per_Å2": 1.1}], "principal_stiffnesses_against_moving_that_atom_alone_eV_per_Å2": {"Fe": [29.9, 32.0, 32.0], "Ga in the pure crystal": [14.7, 19.1, 19.1]}}, "PBEsol": {"mean_conductivity_at_300_K_without_free_carriers_W_per_m_K": {"pure": 15.1, "1e17 per cm³": 15.1, "1e18 per cm³": 15.1, "1e19 per cm³": 14.9, "1e20 per cm³": 13.7, "1e21 per cm³": 9.13}, "defects_per_cm3_that_lower_it_by": {"a tenth": 1.1e+20, "half": "over 1e21"}, "with_1e20_defects_per_cm3": {"fall_at_300_K_percent": 9.4, "added_thermal_resistivity_at_300_K_m_K_per_kW": 6.9, "conductivity_at_300_K_with_part_of_the_scattering_W_per_m_K": {"the change of mass alone": 15.0, "the change of the bonds alone": 13.7}, "other_conductivities_W_per_m_K": {"across c, at 300 K": {"pure": 15.4, "with_defects": 14.0}, "along c, at 300 K": {"pure": 14.4, "with_defects": 13.0}, "at 200 K": {"pure": 26.0, "with_defects": 22.0}, "at 400 K": {"pure": 10.8, "with_defects": 10.1}, "at 600 K": {"pure": 6.99, "with_defects": 6.71}, "with boundaries that limit free paths to 20 nm, at 300 K": {"pure": 5.72, "with_defects": 5.22}, "with boundaries that limit free paths to 100 nm, at 300 K": {"pure": 8.75, "with_defects": 7.81}, "with boundaries that limit free paths to 1000 nm, at 300 K": {"pure": 12.3, "with_defects": 11.0}}, "below_which_half_of_the_heat_is_carried_by_relaxation_times_at_300_K": {"frequency_THz": {"pure": 2.5}, "free_path_nm": {"pure": 62}}, "mean_scattering_rates_of_phonons_at_300_K_per_ns": {"1.5 THz": {"by_the_defects": 1.7, "by_their_mass_alone": 0.011, "by_their_bonds_alone": 1.7, "in_the_pure_crystal": 43}, "2 THz": {"by_the_defects": 7.0, "by_their_mass_alone": 0.039, "by_their_bonds_alone": 7.1, "in_the_pure_crystal": 75}, "3 THz": {"by_the_defects": 91, "by_their_mass_alone": 0.28, "by_their_bonds_alone": 96, "in_the_pure_crystal": 200}, "4 THz": {"by_the_defects": 66, "by_their_mass_alone": 1.9, "by_their_bonds_alone": 66, "in_the_pure_crystal": 380}, "6 THz": {"by_the_defects": 90, "by_their_mass_alone": 4.5, "by_their_bonds_alone": 87, "in_the_pure_crystal": 420}, "8 THz": {"by_the_defects": 110, "by_their_mass_alone": 6.1, "by_their_bonds_alone": 110, "in_the_pure_crystal": 940}}}, "lowest_resonance": {"frequency_THz": 3.2}, "the_guest's_neighbours": [{"to": "3 O", "distance_Å": 1.81, "stretching_constant_eV_per_Å2": 10.0}, {"to": "3 O", "distance_Å": 1.95, "stretching_constant_eV_per_Å2": 3.8}], "Ga's_neighbours_in_the_pure_crystal": [{"to": "3 O", "distance_Å": 1.93, "stretching_constant_eV_per_Å2": 6.1}, {"to": "3 O", "distance_Å": 2.08, "stretching_constant_eV_per_Å2": 1.3}], "principal_stiffnesses_against_moving_that_atom_alone_eV_per_Å2": {"Fe": [27.8, 31.5, 31.5], "Ga in the pure crystal": [13.8, 18.0, 18.0]}}}, "agreement": "At 300 K, 1e20 of these defects per cm³ lower the mean conductivity by 9.3% in r²SCAN, 9.2% in HSE06 and 9.4% in PBEsol. So the methods agree closely on the added resistivity, whose largest value is 1.10 times the smallest. Beside that of the Ga that it replaces, the guest's mean stiffness is 72% higher in r²SCAN, 77% higher in HSE06 and 83% higher in PBEsol. In every method the change of the bonds alone scatters more than that of mass. The lowest resonance is at 3.4 THz in r²SCAN, 3.3 THz in HSE06 and 3.2 THz in PBEsol.", "structure": {"host": {"cell_in_Å": {"r²SCAN": {"a": 4.996, "c": 13.465}, "HSE06": {"a": 4.986, "c": 13.454}, "PBEsol": {"a": 5.004, "c": 13.452}}, "sites_in_r²SCAN": [["Ga", "12c", 0.0, 0.0, 0.1448], ["O", "18e", 0.3033, 0.0, 0.25]], "starting_structure": "a measured one from the Crystallography Open Database"}, "the_guest's_place_in_r²SCAN_as_fractions_of_the_cell": [0.0, 0.0, 0.154], "nearby_atoms_in_r²SCAN_in_Å_from_the_guest_with_x_along_a_and_y_in_the_plane_of_a_and_b": [["Fe", 0.0, 0.0, 0.0], ["O", 0.86, 1.34, -0.87], ["O", -1.59, 0.07, -0.87], ["O", 0.73, -1.41, -0.87], ["O", 1.47, 0.02, 1.28], ["O", -0.75, 1.27, 1.28], ["O", -0.72, -1.29, 1.28], ["Ga", 0.0, 0.0, 2.81], ["Ga", -2.53, 1.47, 0.47], ["Ga", -0.01, -2.92, 0.47], ["Ga", 2.54, 1.45, 0.47]]}, "notes": {"on all the methods": ["These values are for this defect alone, spread at random, with no clusters or precipitates. The higher concentrations may be far more than the crystal can dissolve.", "A charged defect comes with free carriers or with other defects that balance its charge, and their own scattering is left out, as is any heat that carriers conduct. For a shallow dopant, the free carriers can scatter more than the dopant does.", "The charge's pull on the ions is included only within the supercell. In 16 tests in r²SCAN, carrying it on to 11 Å by Coulomb's law typically raised the added resistivity by about 10% (from −4 to +21%), so it's probably a little low here, unless other charges screen that pull. The rates at the lowest frequencies typically rose by half, and at most nearly threefold, while some others fell. In 56 more tests it moved the lowest resonance by over 10% in about a tenth, and at most by a factor of two.", "Scattering by the defect's spin, or by its hopping between equivalent distortions, is left out.", "Spin–orbit coupling is left out.", "In r²SCAN, the added resistivity at 1e20 per cm³ changes by 1.1% without the finest mesh of wavevectors, by relaxation times, and by 9.5% if the second neighbours' own force constants come from the strain alone.", "One of the pure crystal's shear moduli can be found from its long waves in two ways, which elasticity requires to agree. As speeds of sound, they differ by 13% in r²SCAN, probably from errors in the supercell's most distant force constants. ", "The pure crystal's own force constants and scattering rates were calculated once beforehand, in 842 core-hours, which the runs below leave out.", "VASP prints its BRMIX warning once in a charged cell's first, rough run, since that starts from neutral atoms' density. That one is harmless."]}, "run_times": ["r²SCAN relaxation in VASP, 2 runs (80 atoms): 491 to 1,594 s each on 16 vCPUs (AMD EPYC).", "r²SCAN force constants in VASP, 5 runs (80 atoms): 1,586 to 2,956 s each on 16 vCPUs (AMD EPYC).", "the change in the force constants, and the supercell's stability, 4 runs: 2 s each on 4 vCPUs (AMD EPYC).", "r²SCAN relaxation in VASP, 2 runs (160 atoms): 1,056 to 4,839 s each on 32 vCPUs (AMD EPYC, Intel Xeon).", "r²SCAN force constants in VASP, 3 runs (160 atoms): 6,232 to 9,293 s each on 32 vCPUs (AMD EPYC, Intel Xeon).", "the T-matrix, and the Boltzmann equation in phono3py, 3 runs: 178 to 295 s each on 16 vCPUs (AMD EPYC, Intel Xeon).", "the scattering's phase shifts, for any resonances, 3 runs: 69 to 78 s each on 16 vCPUs (Intel Xeon).", "HSE06 relaxation in VASP (80 atoms): 4,104 s on 32 vCPUs (AMD EPYC).", "HSE06 single point, with the orbitals' phases, in VASP (80 atoms): 1,684 s on 32 vCPUs (AMD EPYC).", "HSE06 force constants in VASP, 3 runs (80 atoms): 4,265 to 9,058 s each on 32 vCPUs (AMD EPYC).", "PBEsol relaxation in VASP (80 atoms): 592 s on 16 vCPUs (AMD EPYC).", "PBEsol force constants in VASP (80 atoms): 2,347 s on 16 vCPUs (Intel Xeon)."]}